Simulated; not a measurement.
{"formula": "La2ZnSnS5", "space_group": "Cmc2_1", "property": "band gap", "method": {"name": "HSE06, without phonons or spin–orbit coupling, but for the values that name the coupling", "program": "dft", "known_error": "In our tests on 150 semiconductors to which it gave 1 to 4 eV, HSE06 missed the measured gap by 0.3 eV on average, and was up to about 1 eV too narrow in ionic ones."}, "notes": ["HSE06's band edges were sought on its k-mesh, at points where the ground state's bands lie at or near their edges, and where its own levels pointed to a narrower gap. So a place that symmetry doesn't fix is usually taken from those bands, and is only rough.", "The change that spin–orbit coupling makes to the gap is from HSE06 made self-consistent with it.", "Coordinates of k are in the reciprocal axes of the conventional cell."], "values": {"band_gap_eV": 1.1, "gap_type": "indirect", "valence_top_at": "near k = (0.29, 1, 0)", "conduction_bottom_at": "zone-boundary point k = (0, 1, 0)", "least_direct_gap_eV": 1.37, "least_direct_gap_at": "zone-boundary point k = (0, 1, 0)", "band_gap_with_spin_orbit_eV": 1.09, "least_direct_gap_with_spin_orbit_eV": 1.37}, "structure": {"cell": {"a": 4.027, "b": 17.58, "c": 11.782}, "sites": [["La", "4a", 0, 0.1093, 0], ["La", "4a", 0, 0.1255, 0.38], ["Zn", "4a", 0, 0.4478, 0.2332], ["Sn", "4a", 0, 0.2056, 0.6729], ["S", "4a", 0, 0.0409, 0.6325], ["S", "4a", 0, 0.2869, 0.004], ["S", "4a", 0, 0.3255, 0.3396], ["S", "4a", 0, 0.3623, 0.6848], ["S", "4a", 0, 0.4937, 0.9102]], "relaxed_in": "r²SCAN", "starting_structure": "a calculated one from the Alexandria database"}, "ground_state": {"method": "r²SCAN", "program": "dft", "energy_above_hull_meV_per_atom": 83, "band_gap_eV": 0.8, "band_gap_with_spin_orbit_eV": 0.79, "magnetic_order": "none"}, "run_times": {"this_property": ["HSE06 single point with band energies (18 atoms, 60 k-points, bands at 4 k-points): 39 s on 32 vCPUs (AMD EPYC).", "HSE06 single point with band energies (18 atoms, 10 k-points, bands at 2 k-points): 16 s on 16 vCPUs (AMD EPYC).", "HSE06+SOC single point with band energies (18 atoms, 10 k-points, bands at 2 k-points): 67 s on 32 vCPUs (AMD EPYC).", "Together these used 61 vCPU-minutes."]}}